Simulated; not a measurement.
{"kind": "a ferroelectric domain wall's energy and its barrier to moving", "material": "HfO₂", "phase": "the polar orthorhombic phase (Pca2₁), with its long axis a, its polar and spacer layers of oxygen stacked along b, and its polar axis c. Its non-polar parent is taken as the cubic fluorite", "condition": "a bulk crystal strained across its polar axis, by −2% in both directions, with c relaxed, as in a film", "wall": "180° wall on (100), with the tetragonal pattern kept and the polar layers in register", "domains": "B is A under the operation (−a,b,−c) about a cation's site of the cubic fluorite. The tetragonal pattern is the oxygen columns' alternating shift along a.", "route": "As the wall moves, each oxygen stays within its own tetrahedron of cations.", "method": "Plane-wave PAW DFT at 0 K, with no applied field and no zero-point energy, in our DFT code, whose builds are named with the runs below. The main method is r²SCAN+rVV10, on whose forces the structures were relaxed. The periodic cell has 120 sites and two walls, and is 51 Å long. Its first two vectors are the single domain's, and its third was free, under that domain's own stress, so that the energies are enthalpies. The two domains were joined at a plane and relaxed, from 1 start. The learned potential PET-MAD then relaxed 15 shaken or shifted copies of one wall, and found no other low form that passed our tests. The step is a climbing elastic band of 11 images, on which one wall moves by 2.56 Å to its next like place, everywhere at once. PET-MAD relaxed 6 starting paths, and DFT 2 of them, with steps that the potential proposed. For those starts and steps, a rough term for long-range electric fields was added to the potential. All that was done again in r²SCAN and PBEsol, each from its own relaxed crystal. The values in LDA and HSE06 are single points on the main method's structures, stretched to each one's own lattice, which tend to agree better than separate relaxations would. Our DFT code's energies are on a 4×4×1 k-mesh through Γ, where the relaxations had it shifted, at a cutoff of 540 eV (510 in HSE06). Its search for lower electronic states was on for each of those points, which were closed shells, without spin. A real wall moves far more easily, by small nuclei and with the help of heat.", "numerical_checks": "In a few early wurtzites and PbTiO₃, VASP's wall energies and barriers on the same structures lay within 3% of these. In 19 walls a search three times as wide changed no energy by over 0.1%, and lowered no barrier by over 3.4 mJ/m² (7%). In short cells of 17 wurtzites and PbTiO₃ the RPA's wall energies lay 3 to 14% over r²SCAN's, and its barriers within 9%. In AgI, CuI and CuBr its energies were 25 to 290% higher, and its barriers up to 41%. In nine fluorites its energies lay within 3%, but for the Pbca wall's, which were about 10 mJ/m² (35 to 71%) lower, and its barriers were up to 54% higher. In longer cells GaN's values moved by under 1%, and the energy and barrier of PbTiO₃'s 90° wall by 1.5 and 11%.", "series": ["The 180° wall on (100), with the tetragonal pattern kept and the polar layers in register, moving so that each oxygen stays within its own tetrahedron of cations, in bulk HfO₂ that is strained across its polar axis, changing the biaxial strain"], "lab_check": "No measured wall energy, barrier or binding energy was found for HfO₂ or ZrO₂, so these values are unchecked. Of the first twelve 180° walls calculated in Hf₀.₅Zr₀.₅O₂, the main method's lowest is the one that is locally Pbca, which is the one that has been imaged (PMC8814215). That is a weak test, since earlier calculations agree. A preprint's line scans find more La at two of HfO₂'s walls than in the domains (arXiv:2603.15041), and our mark, set beforehand, was that La paired with a vacancy binds by over 0.05 eV at more than half of the walls. It does so at four of the six that were calculated, one of them by only 0.07 eV, and the other two give no binding, since the vacancy hops. That too is weak, as it tests only a sign, and our rule for telling a hop was settled after those runs.", "wall_energy_mJ_per_m2": {"r²SCAN+rVV10": 324.7, "r²SCAN": 299.6, "PBEsol": 281.3, "LDA": 300.6, "HSE06": 267.8}, "barrier_to_one_step_mJ_per_m2": {"r²SCAN+rVV10": 84.5, "r²SCAN": 89.8, "PBEsol": 91.7, "LDA": 89.0, "HSE06": 88.8}, "agreement": "The methods agree on the sign of the wall's energy, and span 18% of the largest value. The methods agree on the sign of the barrier, and span 8% of the largest value.", "frame": "The wall lies in the xy plane, with the domain A above it and B below, and a step moves it upwards, so that B grows. From the non-polar parent, A's cations are shifted against its anions towards +x, and B's towards −x, and at a 90° wall both towards +z as well. A row is a line of atoms along x.", "in_r²SCAN+rVV10": {"single_domain": {"lattice_Å": {"a": 5.127, "b": 4.917, "c": 5.111}, "tensile_stress_GPa": {"a": -11.0, "b": -10.3, "c": 0.0}, "change_of_polarisation_as_the_wall_passes_by_Berry_phases_µC_per_cm2": 120.4}, "expansion_across_the_wall_pm": 1, "offset_of_A's_cation_lattice_from_B's_along_x_and_y_pm": [32, 31], "rows_across_the_wall": {"columns": "element, height above the wall (Å), shift along x (Å) from the middle of its four cations in the cubic parent", "rows": ["O -7.7 0.592", "O -7.7 0.004", "O -5.1 0.577", "O -5.1 0.006", "O -2.6 0.493", "O -2.6 0.003", "O 0.0 0.001", "O 0.0 0.000", "O 2.6 -0.493", "O 2.6 -0.002", "O 5.1 -0.577", "O 5.1 -0.006", "O 7.7 -0.592", "O 7.7 -0.004"]}, "bonds_and_charges": {"about": "An ion's neighbours are the counter-ions within 1.27 times the mean of its three shortest bonds.", "in_a_domain": {"O": {"least_and_most_Bader_charge": [-1.37, -1.36]}, "Hf": {"ions_by_number_of_neighbours": {"7": 4}, "shortest_mean_longest_bond_Å": [2.009, 2.125, 2.199], "least_and_most_Bader_charge": [2.73, 2.73]}}, "within_2.9_Å_of_the_wall": {"O": {"least_and_most_Bader_charge": [-1.38, -1.35]}, "Hf": {"ions_by_number_of_neighbours": {"7": 4}, "shortest_mean_longest_bond_Å": [2.011, 2.119, 2.237], "least_and_most_Bader_charge": [2.72, 2.72]}}, "the_same_at_the_top_of_the_step": {"Hf": {"ions_by_number_of_neighbours": {"6": 1, "7": 4, "8": 1}, "shortest_mean_longest_bond_Å": [1.996, 2.127, 2.267], "least_and_most_Bader_charge": [2.71, 2.75]}, "O": {"least_and_most_Bader_charge": [-1.37, -1.34]}}}, "step": {"wall's_area_in_the_cell_Å2": 25.1, "images'_energies_meV": [0, 6, 26, 64, 102, 127, 133, 132, 98, 44, 16, 4, 0], "share_of_the_step's_dipole_by_formal_charges": [0.0, 0.02, 0.07, 0.15, 0.27, 0.4, 0.48, 0.52, 0.75, 0.91, 1.0, 1.0, 1.0], "furthest_move": "O, by 0.75 Å", "order": "The cell's 2 moving rows go one after another.", "field_that_would_tilt_every_image_below_the_start_to_first_order_MV_per_cm": 8.5}}, "in_r²SCAN": {"lattice_Å": {"a": 5.141, "b": 4.929, "c": 5.124}, "tensile_stress_GPa": {"a": -10.6, "b": -10.3, "c": 0.0}, "change_of_polarisation_as_the_wall_passes_by_Berry_phases_µC_per_cm2": 117.5}, "in_PBEsol": {"lattice_Å": {"a": 5.124, "b": 4.917, "c": 5.111}, "tensile_stress_GPa": {"a": -10.5, "b": -9.8, "c": 0.0}, "change_of_polarisation_as_the_wall_passes_by_Berry_phases_µC_per_cm2": 120.9}, "band_edges": {"about": "On the k-mesh, with the potentials lined up in the middles of the domains.", "r²SCAN+rVV10": {"gap_of_a_single_domain_eV": 4.966, "gap_of_the_cell_with_walls_eV": 4.779, "shifts_of_its_valence_and_conduction_edges_eV": [0.06, -0.13]}, "HSE06": {"gap_of_a_single_domain_eV": 6.101, "gap_of_the_cell_with_walls_eV": 5.945, "shifts_of_its_valence_and_conduction_edges_eV": [0.06, -0.1]}}, "structure_in_r²SCAN+rVV10": {"about": "The atoms within 5.5 Å of the plane where the domains were joined, in Å.", "cell": [[5.111, 0.0, 0.0], [0.0, 4.917, 0.0], [0.0, 0.0, 51.277]], "atoms": ["O 1.113 3.754 -5.189", "O 3.671 3.749 -5.052", "O 1.679 1.435 -4.537", "Hf -0.168 2.386 -4.010", "Hf 2.378 -0.240 -3.673", "O 1.106 3.326 -2.639", "O 3.669 3.314 -2.466", "O 1.562 0.781 -2.039", "O 4.194 0.736 -3.134", "Hf -0.145 -0.252 -1.435", "Hf 2.363 2.391 -1.115", "O 1.265 3.815 -0.086", "O 3.844 3.560 0.086", "O 1.314 1.388 0.473", "O 3.797 1.070 -0.472", "Hf 0.142 2.709 1.435", "Hf 2.746 0.066 1.116", "O 1.440 4.061 2.466", "O 4.003 4.049 2.640", "O 0.915 1.721 3.134", "O 3.547 1.677 2.040", "Hf 0.166 0.072 4.011", "Hf 2.730 2.697 3.674", "O 1.437 3.626 5.052", "O 3.996 3.621 5.190", "O 3.430 1.023 4.538"]}, "run_times": ["r²SCAN+rVV10 relaxation of the unit cell in our DFT code, with starts or steps proposed by the learned potential PET-MAD, and its Berry phases, 2 runs (12 atoms): 73 to 84 s each on 8 vCPUs (AMD EPYC).", "r²SCAN+rVV10 relaxations and elastic bands of a clean wall in our DFT code, with starts or steps proposed by the learned potential PET-MAD and a rough term for long-range fields (120 atoms): 6,333 s on 16 vCPUs (AMD EPYC).", "r²SCAN+rVV10 elastic band in our DFT code, repeated with more images, with starts or steps proposed by the learned potential PET-MAD (120 atoms): 2,489 s on 16 vCPUs (Intel Xeon).", "r²SCAN+rVV10 single points in our DFT code, with a search for lower electronic states (120 atoms): 1,401 s on 16 vCPUs (Intel Xeon).", "LDA relaxation of the unit cell in our DFT code, with starts or steps proposed by the learned potential PET-MAD, and its Berry phases, 2 runs (12 atoms): 55 to 128 s each on 8 vCPUs (AMD EPYC).", "LDA single points in our DFT code, with a search for lower electronic states (120 atoms): 435 s on 16 vCPUs (AMD EPYC).", "HSE06 relaxation of the unit cell in our DFT code, with starts or steps proposed by the learned potential PET-MAD, 2 runs (12 atoms): 63 to 91 s each on 8 vCPUs (AMD EPYC, Intel Xeon).", "HSE06 single points in our DFT code, with a search for lower electronic states (120 atoms): 137 s on one H100.", "r²SCAN relaxation of the unit cell in our DFT code, with starts or steps proposed by the learned potential PET-MAD, and its Berry phases, 2 runs (12 atoms): 61 to 83 s each on 8 vCPUs (AMD EPYC).", "r²SCAN relaxations and elastic bands of a clean wall in our DFT code, with starts or steps proposed by the learned potential PET-MAD and a rough term for long-range fields (120 atoms): 3,621 s on 16 vCPUs (Intel Xeon).", "r²SCAN single points in our DFT code, with a search for lower electronic states (120 atoms): 1,246 s on 16 vCPUs (AMD EPYC).", "PBEsol relaxation of the unit cell in our DFT code, with starts or steps proposed by the learned potential PET-MAD, and its Berry phases, 2 runs (12 atoms): 63 to 74 s each on 8 vCPUs (AMD EPYC).", "PBEsol relaxations and elastic bands of a clean wall in our DFT code, with starts or steps proposed by the learned potential PET-MAD and a rough term for long-range fields (120 atoms): 3,000 s on 16 vCPUs (AMD EPYC).", "PBEsol single points in our DFT code, with a search for lower electronic states (120 atoms): 304 s on 16 vCPUs (AMD EPYC)."]}